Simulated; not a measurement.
{"formula": "ZnNi(CN)4", "space_group": "P4_2/mcm", "property": "Raman spectrum", "method": {"name": "harmonic modes at Γ, from force constants, Born charges and Raman tensors by perturbation theory in r²SCAN, with Placzek's formula for a powder's areas at 532 nm and 300 K, off resonance", "program": "The DFT code, with our own scripts for the modes, their symmetries and their areas", "known_error": "In our tests on 40 insulators, half of 110 measured Raman lines were met within 1.4%, and nine in ten within 7%; the line of largest area was the one that is measured strongest in 8 of 10 crystals (whose spectra we took from memory), and no efficiency was set against a measured one."}, "notes": ["Strongest means of largest area. Widths aren't calculated, and a narrow line may stand taller.", "Only a few kinds of bond are examined in naming a mode's motion, so it may also stretch others.", "The remaining notes are on the crystal's structure and ground state.", "The gap in r²SCAN is typically 20 to 30% too narrow, by our tests."], "caution": "Some of these results are doubtful; see the notes after them.", "values": {"lines_allowed_by_symmetry": 18, "strongest_line_cm-1": 2274, "strongest_line_percent_of_area": 41, "strongest_line_efficiency_1e-9_per_cm_per_sr": 280, "total_efficiency_1e-9_per_cm_per_sr": 690, "lines": [{"frequency_cm-1": 67, "symmetry": "Eg", "area_percent_of_strongest": "<1", "kinetic_energy_and_motion": "N 67%, C 27%; shifts CN groups"}, {"frequency_cm-1": 109, "symmetry": "Eg", "area_percent_of_strongest": 10, "kinetic_energy_and_motion": "N 56%, C 31%; shifts CN groups"}, {"frequency_cm-1": 154, "symmetry": "B1g", "area_percent_of_strongest": 8, "kinetic_energy_and_motion": "N 57%, C 43%; shifts CN groups"}, {"frequency_cm-1": 181, "symmetry": "Eg", "area_percent_of_strongest": 3, "kinetic_energy_and_motion": "Zn 75%"}, {"frequency_cm-1": 183, "symmetry": "B2g", "area_percent_of_strongest": 3, "kinetic_energy_and_motion": "Zn 62%, N 32%"}, {"frequency_cm-1": 208, "symmetry": "A1g", "area_percent_of_strongest": 16, "kinetic_energy_and_motion": "N 88%; shifts CN groups"}, {"frequency_cm-1": 226, "symmetry": "B2g", "area_percent_of_strongest": "<1", "kinetic_energy_and_motion": "N 60%, Zn 31%; shifts CN groups"}, {"frequency_cm-1": 332, "symmetry": "Eg", "area_percent_of_strongest": "<1", "kinetic_energy_and_motion": "C 63%, N 37%; turns CN groups"}, {"frequency_cm-1": 340, "symmetry": "B1g", "area_percent_of_strongest": 2, "kinetic_energy_and_motion": "C 57%, N 43%; turns CN groups"}, {"frequency_cm-1": 353, "symmetry": "Eg", "area_percent_of_strongest": "<1", "kinetic_energy_and_motion": "C 68%, N 31%; turns CN groups"}, {"frequency_cm-1": 519, "symmetry": "B2g", "area_percent_of_strongest": "<1", "kinetic_energy_and_motion": "C 87%; turns CN groups"}, {"frequency_cm-1": 519, "symmetry": "A1g", "area_percent_of_strongest": "<1", "kinetic_energy_and_motion": "C 88%; turns CN groups"}, {"frequency_cm-1": 557, "symmetry": "Eg", "area_percent_of_strongest": "<1", "kinetic_energy_and_motion": "N 52%, C 43%; shifts CN groups"}, {"frequency_cm-1": 563, "symmetry": "B2g", "area_percent_of_strongest": "<1", "kinetic_energy_and_motion": "N 51%, C 42%; shifts CN groups"}, {"frequency_cm-1": 564, "symmetry": "A1g", "area_percent_of_strongest": 3, "kinetic_energy_and_motion": "N 55%, C 45%; shifts CN groups"}, {"frequency_cm-1": 2241, "symmetry": "Eg", "area_percent_of_strongest": 76, "kinetic_energy_and_motion": "C 55%, N 45%; stretches C–N"}, {"frequency_cm-1": 2271, "symmetry": "B2g", "area_percent_of_strongest": 22, "kinetic_energy_and_motion": "C 55%, N 45%; stretches C–N"}, {"frequency_cm-1": 2274, "symmetry": "A1g", "area_percent_of_strongest": 100, "kinetic_energy_and_motion": "C 55%, N 45%; stretches C–N"}], "optical_modes_by_where_symmetry_allows_them": {"Raman": "4A1g + 2B1g + 5B2g + 7Eg", "infrared": "5A2u + 8Eu", "neither Raman nor infrared": "2A1u + 2A2g + 5B1u + 2B2u"}, "mean_electronic_permittivity": 2.68}, "structure": {"cell": {"a": 5.231, "c": 12.982}, "sites": [["Zn", "2b", 0, 0, 0.25], ["Ni", "2c", 0.5, 0.5, 0], ["C", "8o", 0.3242, 0.3242, 0.0989], ["N", "8o", 0.2108, 0.2108, 0.1603]], "relaxed_in": "r²SCAN", "starting_structure": "a calculated one from the Open Quantum Materials Database"}, "ground_state": {"method": "r²SCAN", "program": "dft", "energy_above_hull_meV_per_atom": 239, "magnetic_order": "none"}, "notes_on_the_results": {"notes": ["The line at 2241 cm⁻¹ is 76% as strong as the strongest, so the calculation's error could make them change places.", "In the vibration at 2274 cm⁻¹, with the largest move of an atom taken as 0.1 Å, the first-order changes of length include +0.18 Å for C–N (1.16 Å long), −0.10 Å for Ni–C (1.83 Å long) and −0.08 Å for Zn–N (1.95 Å long).", "Its harmonic spectrum, by frozen waves, leaves it unsettled whether any mode is imaginary. The lowest came out at 3i cm⁻¹ at Z."]}, "run_times": {"this_property": ["r²SCAN DFPT Γ-point phonons, permittivity and Born charges with their ground state (20 atoms, 32 k-points, further k-points of its own for the field's response): 35 s on 16 vCPUs (AMD EPYC).", "r²SCAN DFPT Raman tensors and χ⁽²⁾ with their ground state (20 atoms, 18 k-points, 32-point k-mesh for the density and further k-points of its own for the field's response): 82 s on 16 vCPUs (Intel Xeon).", "Together these used 31 vCPU-minutes."]}}